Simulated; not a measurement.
{"subject": "Diffusion of one Ni adatom on Ti(0001) under 3% of biaxial compression", "series": ["Adatoms on Ti(0001) under 3% of biaxial compression, in which the adatom changes", "Ni adatoms on Ti(0001), under strain, in which the biaxial strain changes"], "substrate": "The cell has Ti₆₄ and one adatom, in 11.26 × 11.26 Å at 60°, and is 22.2 Å high. It was cut from the hcp crystal (a = 2.901 Å in PBEsol, and r²SCAN+rVV10's c/a of 1.580), with close-packed rows along x, and its lowest 32 atoms are held. In PBEsol the slab's moments of over 0.3 μB are all parallel. The clean slab was relaxed in each semilocal method, also from one random shake, after which it distorted by up to 0.34 Å in PBEsol (which lowers the cell by 0.03 eV). Each method keeps its own lowest structure, and the others' began from r²SCAN+rVV10's. No other reconstruction was tried, whatever the real face does.", "method": {"PBEsol": "Plane-wave PAW in the DFT code, with a cutoff of 420 eV (the middle of a smooth one), 3 × 3 k-points centred on Γ, Gaussian smearing of 0.15 eV extrapolated to zero, and a dipole correction. Spin is collinear, with a free moment. Each site and saddle is converged to 0.03 eV/Å on DFT's own forces, and each saddle's DFT curvature along its path is negative or nearly zero, unless a doubt says otherwise. Forces had an SCF tolerance of 1e-6 eV an atom, which is looser than the default. Each energy had the default, and the program's search for lower electronic states. In a magnetic slab that search keeps the order of the slab's moments.", "r²SCAN+rVV10": "Converged in the same way at its own lattice constant (+0.9%), with a cutoff of 510 eV. PBEsol's points didn't give its barriers, so it had a search of its own, from those paths.", "RPBE": "Converged in the same way at its own lattice constant (+2.3%), with a cutoff of 420 eV. Its points began at PBEsol's, and it had no search of its own for other sites or paths.", "search": "The learned potential PET-OMat-S v1.0.0, corrected to this case's 124 PBEsol points, proposed the structures. From 25 unlike places it found 6 sites and traced 12 paths between sites, and 6 exchanges with one surface atom, of which DFT followed the lowest if it came within about 0.6 eV of the hops. Every energy here is DFT's, but which sites a saddle joins, and the stability of each point in other directions, rest on that corrected potential. An exchange that DFT didn't follow can still end far below the adatom's lowest site.", "left_out": "The energies have no zero-point or thermal part, and no spin–orbit coupling. The cell is neutral, and the surface has no defects but those named."}, "known_errors": ["No measurement on a strained, capped, alloyed or partly covered metal was compared. Against 87 measured barriers on flat faces, mostly of metals, r²SCAN+rVV10's median error is 26% (0.08 eV), more often too high than too low, which misses our mark of 20%. Between cases that share an adatom or a substrate and differ by over 0.1 eV, it has the right order in 169 of 186 pairs, with a mean error of 47% of the mean difference. The measurements have errors too, and those of different laboratories sometimes differ severalfold. On the 67 that all three have, the median errors are 25% in r²SCAN+rVV10, 26% in PBEsol and 19% in RPBE.", "Against 26 measured adsorption energies of metal atoms, nearly all on metals, r²SCAN+rVV10's median error is 26% (0.53 eV; always guessing the measured median gives 15%), and it binds too strongly in 21. That misses our mark of 10%.", "A harder search from other starts, begun on another potential, was made for 24 random cases of this sort. It changed none of 31 barriers by over 0.03 eV, and 2 more had a value in only one of the searches. Rearranged structures are only met by chance, and it met one over 0.1 eV below the usual search's lowest in 1 of those cases. In one its lowest site was 1.6 eV (20%) higher.", "In 15 random cases on flat metals, two more layers with a finer k-mesh and more vacuum changed barriers by a mean of 0.01 eV (2% of their mean size) and at most 0.03 eV, and adsorption energies by a mean of 0.04 eV (1% or less of their mean size) and at most 0.14 eV. In 1 case the larger cell gave no barrier. In one more the two cells' lowest sites were unlike structures, 2.8 eV apart.", "In 11 random cases on flat metals, a wider cell changed barriers by a mean of 0.01 eV (3% of their mean size) and at most 0.07 eV, and adsorption energies by a mean of 0.04 eV (1% of their mean size) and at most 0.11 eV. In one more the two cells' lowest sites were unlike structures, 1.1 eV apart."], "meanings": "An adsorption energy is from the clean slab and the free atom, and is negative where the atom binds. A barrier for hopping is the highest saddle on the lowest route that was found from the adatom's lowest site to a copy of it, less that site's energy. A structure counts as rearranged, and not as a site, if an atom of the slab has left its place, or if the adatom lies over 2 Å below where it would touch the slab from above (by covalent radii).", "doubts": ["Some of these results are doubtful; see the notes after them."], "energies_eV": {"barrier for hopping, in the easiest direction": {"PBEsol": 0.186, "r²SCAN+rVV10": 0.112, "RPBE": 0.153}, "adsorption energy": {"PBEsol": -5.683, "r²SCAN+rVV10": -4.562, "RPBE": -4.431}}, "agreement_between_methods": ["The barrier for hopping spans 0.074 eV among these 3 methods, or 49% of their mean size.", "The adsorption energy spans 1.252 eV among these 3 methods, or 26% of their mean size.", "They agree on the sign of each energy that more than one of them gives."], "rates_per_second": {"about": "At 25, 100, 250 and 400 °C, for crossing one copy of that saddle from the site that its barrier counts from, by transition-state theory with no tunnelling or recrossing. Every method takes PBEsol's prefactors, which treat the adatom alone, on a held slab, as a quantum harmonic oscillator. The prefactors haven't been checked against measurements, and an error of 0.1 eV in a barrier changes a rate 49-fold at 25 °C and 5.6-fold at 400 °C.", "hopping, in the easiest direction": {"prefactor": "2.6e12, 2.6e12, 2.6e12, 2.6e12 (from vibrations of 2.8, 2.9 and 6.6 THz at the site, and 3.1 and 6.6 THz across the saddle)", "note": "The barrier is under 3 kT from 250 °C in r²SCAN+rVV10, and from 400 °C in RPBE. The motion is then no longer by separate hops, and the rate is only a scale.", "PBEsol": "1.9e9, 8.1e9, 4.2e10, 1.1e11", "r²SCAN+rVV10": "3.4e10, 8.1e10, 2.2e11, 3.8e11", "RPBE": "6.8e9, 2.3e10, 8.8e10, 1.9e11", "fastest_over_slowest": "18, 10, 5.2, 3.6"}}, "routes_in_PBEsol": {"barrier for hopping, in the easiest direction": "Routes of this height span the whole plane. On the corrected potential one of them has 4 moves, of 2.8, 2.8, 2.8 and 2.8 Å, and advances by (-5.6, -9.8) Å."}, "sites_and_saddles_in_PBEsol": {"lowest site": {"place": "an fcc hollow (above no atom of the second layer)", "nearest_neighbours_A": "2 Ti at 2.35, 1 Ti at 2.36", "height_over_the_clean_slab's_outermost_atom_A": 1.24, "most_displaced_atom_of_the_slab": "Ti, by 0.44 Å", "adatom's_Hirshfeld_moment_muB_along_the_top_layer's": 0.01, "change_in_the_work_function_eV": 0.02, "atoms_around_the_adatom_A": "Ni 0.00 0.00 0.00; Ti -1.43 0.81 -1.68; Ti 1.43 0.82 -1.68; Ti 0.01 -1.66 -1.68; Ti 0.01 3.16 -1.41; Ti -2.75 -1.60 -1.41; Ti 2.76 -1.61 -1.41; Ti 0.00 1.63 -3.85; Ti -1.43 -0.85 -3.84; Ti 1.44 -0.84 -3.84"}, "saddle of the hop": {"energy_over_the_lowest_site_eV": 0.186, "place": "0.4 Å from an hcp hollow (above an atom of the second layer)", "nearest_neighbours_A": "1 Ti at 2.25, 1 Ti at 2.43, 1 Ti at 2.44", "height_over_the_clean_slab's_outermost_atom_A": 1.3, "most_displaced_atom_of_the_slab": "Ti, by 0.57 Å", "adatom's_Hirshfeld_moment_muB_along_the_top_layer's": 0.0, "change_in_the_work_function_eV": 0.03, "adatom's_rough_share_of_the_motion_along_the_path": 0.7, "atoms_around_the_adatom_A": "Ni 0.00 0.00 0.00; Ti 1.09 -0.65 -1.86; Ti -0.38 1.78 -1.61; Ti -1.74 -0.59 -1.60; Ti 2.41 1.77 -1.39; Ti -0.35 -2.99 -1.37; Ti -0.45 0.23 -3.95; Ti -3.22 1.83 -1.65"}, "other site 1": {"energy_over_the_lowest_site_eV": 0.0, "place": "an fcc hollow (above no atom of the second layer)", "nearest_neighbours_A": "1 Ti at 2.34, 1 Ti at 2.35, 1 Ti at 2.38", "height_over_the_clean_slab's_outermost_atom_A": 1.24, "most_displaced_atom_of_the_slab": "Ti, by 0.38 Å", "adatom's_Hirshfeld_moment_muB_along_the_top_layer's": 0.01, "change_in_the_work_function_eV": 0.02, "atoms_around_the_adatom_A": "Ni 0.00 0.00 0.00; Ti -0.07 -1.60 -1.70; Ti 1.37 0.89 -1.68; Ti -1.47 0.88 -1.65; Ti 2.66 -1.50 -1.38; Ti -2.81 -1.53 -1.41; Ti -0.07 3.27 -1.45; Ti 1.37 -0.76 -3.85; Ti -1.51 -0.75 -3.84"}, "other site 2": {"energy_over_the_lowest_site_eV": 0.001, "place": "an fcc hollow (above no atom of the second layer)", "nearest_neighbours_A": "1 Ti at 2.34, 1 Ti at 2.36, 1 Ti at 2.37", "height_over_the_clean_slab's_outermost_atom_A": 1.24, "most_displaced_atom_of_the_slab": "Ti, by 0.43 Å", "adatom's_Hirshfeld_moment_muB_along_the_top_layer's": 0.01, "change_in_the_work_function_eV": 0.01, "atoms_around_the_adatom_A": "Ni 0.00 0.00 0.00; Ti -1.39 0.79 -1.70; Ti 1.48 0.77 -1.67; Ti 0.04 -1.68 -1.66; Ti 0.04 3.11 -1.41; Ti -2.69 -1.64 -1.38; Ti 2.83 -1.64 -1.44; Ti 0.07 1.59 -3.85; Ti -1.39 -0.88 -3.83"}, "other site 3": {"energy_over_the_lowest_site_eV": 0.002, "place": "an fcc hollow (above no atom of the second layer)", "nearest_neighbours_A": "1 Ti at 2.33, 1 Ti at 2.34, 1 Ti at 2.40", "height_over_the_clean_slab's_outermost_atom_A": 1.24, "most_displaced_atom_of_the_slab": "Ti, by 0.52 Å", "adatom's_Hirshfeld_moment_muB_along_the_top_layer's": 0.01, "change_in_the_work_function_eV": 0.02, "atoms_around_the_adatom_A": "Ni 0.00 0.00 0.00; Ti 1.29 0.90 -1.71; Ti -0.16 -1.61 -1.69; Ti -1.55 0.86 -1.62; Ti 2.54 -1.49 -1.37; Ti -0.15 3.25 -1.44; Ti -2.94 -1.55 -1.44; Ti 1.26 -0.76 -3.85"}}, "in_the_other_searches": {"r²SCAN+rVV10": {"lowest site": {"place": "a bridge", "nearest_neighbours_A": "2 Ti at 2.29, 1 Ti at 2.60", "size_of_the_adatom's_moment_muB": 0.01}, "saddle of the easiest hop": {"place": "0.4 Å from an hcp hollow (above an atom of the second layer)", "nearest_neighbours_A": "1 Ti at 2.25, 2 Ti at 2.44", "size_of_the_adatom's_moment_muB": 0.31}}}, "clean_surface": {"work_function_eV": {"PBEsol": 4.47, "r²SCAN+rVV10": 4.09, "RPBE": 4.13}, "top_layer's_d_band_centre_from_the_Fermi_level_eV": {"PBEsol": {"Ti": 1.12}}, "largest_Hirshfeld_moment_of_an_atom_muB": {"PBEsol": 0.34, "r²SCAN+rVV10": 1.49, "RPBE": 1.03}}, "free_atom": {"moment_muB": {"PBEsol": 2.0, "r²SCAN+rVV10": 2.0, "RPBE": 2.0}}, "notes_on_the_results": {"doubts": ["At the lowest site an atom far from the adatom has moved by 0.4 Å, so its energy probably depends on the cell's size.", "At the other site 1 an atom far from the adatom has moved by 0.4 Å, so its energy probably depends on the cell's size.", "At the other site 3 an atom far from the adatom has moved by 0.5 Å, so its energy probably depends on the cell's size.", "For the lowest site, saddle of the hop, other site 1, other site 2, other site 3 and clean slab, the program warned in PBEsol that it couldn't confirm the electronic state as the lowest.", "For the other site 1, the program warned in RPBE that a lower magnetic order may exist.", "The clean slab takes another structure in PBEsol than in r²SCAN+rVV10, so their values are for unlike surfaces."]}, "run_times": ["r²SCAN+rVV10 relaxation of a bulk metal in the DFT code (2 atoms): 12 s on 8 vCPUs (AMD EPYC).", "r²SCAN+rVV10 relaxation of a clean slab (64 atoms): 1,683 s on 16 vCPUs (AMD EPYC).", "PBEsol relaxation of a bulk metal in the DFT code (2 atoms): 9 s on 8 vCPUs (AMD EPYC).", "PBEsol relaxation of a clean slab, 2 runs (64 atoms): 147 to 1,317 s each on 16 vCPUs (Intel Xeon).", "search for sites and paths on the learned potential PET-OMat-S v1.0.0 (65 atoms): 421 s on 8 vCPUs (AMD EPYC).", "PBEsol single points that steer the search in the DFT code, 26 runs (65 atoms): 18 to 44 s each on one H100.", "search for sites and paths on the learned potential PET-OMat-S v1.0.0, corrected to the DFT points so far, 5 runs (65 atoms): 267 to 1,347 s each on 16 vCPUs (AMD EPYC, Intel Xeon).", "PBEsol points that settle a minimum, and its search for lower states, in the DFT code, 11 runs (65 atoms): 47 to 116 s each on one H100.", "PBEsol points that settle a saddle, and its search for lower states, in the DFT code, 8 runs (65 atoms): 56 to 156 s each on one H100.", "search for sites and paths on the learned potential PET-OMat-S v1.0.0, corrected to the DFT points so far, 6 runs (65 atoms): 88 to 603 s each on 8 vCPUs (AMD EPYC, Intel Xeon).", "PBEsol single point of a clean slab, with the search for lower states, in the DFT code (64 atoms): 694 s on 16 vCPUs (Intel Xeon).", "PBEsol states of a free atom in the DFT code (1 atoms): 58 s on 8 vCPUs (AMD EPYC).", "PBEsol single points for the adatom's vibrations in the DFT code, 2 runs (65 atoms): 27 to 46 s each on one H100.", "r²SCAN+rVV10 single point of a clean slab, with the search for lower states, in the DFT code (64 atoms): 533 s on 16 vCPUs (AMD EPYC).", "r²SCAN+rVV10 states of a free atom in the DFT code (1 atoms): 150 s on 8 vCPUs (AMD EPYC).", "r²SCAN+rVV10 points that settle a saddle, and its search for lower states, in the DFT code, 5 runs (65 atoms): 76 to 144 s each on one H100.", "r²SCAN+rVV10 points that settle a minimum, and its search for lower states, in the DFT code, 3 runs (65 atoms): 104 to 123 s each on one H100.", "r²SCAN+rVV10 single points that steer the search in the DFT code (65 atoms): 21 s on one H100.", "RPBE relaxation of a bulk metal in the DFT code (2 atoms): 9 s on 8 vCPUs (AMD EPYC).", "RPBE relaxation of a clean slab, 2 runs (64 atoms): 71 to 881 s each on 16 vCPUs (Intel Xeon, Intel Xeon 6975P-C).", "RPBE single point of a clean slab, with the search for lower states, in the DFT code (64 atoms): 1,056 s on 16 vCPUs (AMD EPYC 9755).", "RPBE states of a free atom in the DFT code (1 atoms): 18 s on 8 vCPUs (AMD EPYC).", "RPBE points that settle a saddle, and its search for lower states, in the DFT code, 4 runs (65 atoms): 80 to 100 s each on one H100.", "RPBE points that settle a minimum, and its search for lower states, in the DFT code, 4 runs (65 atoms): 62 to 94 s each on one H100."]}